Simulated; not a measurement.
{"formula": "AgNiBr4", "space_group": "P2/m", "property": "magnetic ordering temperature, exchange couplings and magnons", "method": {"name": "r²SCAN linear response, with a classical Monte Carlo", "program": "The DFT code and UppASD 6.0.2"}, "notes": ["These values belong to the calculated collinear order, which may well not be the real one, and another order would have others.", "The spins are turned slightly, with all the electrons free to relax, and the energy is mapped on E = −Σ J e·e over pairs of unit vectors, so a positive J favours parallel spins.", "The response leaves out the U with which the crystal was relaxed.", "The model leaves out anisotropy, which can hold a collinear order against a small gain.", "The Curie–Weiss temperature is much rougher than an ordering temperature, and can have the wrong sign where couplings compete.", "A coupling's neighbours are the number of such pairs that an atom of its first site has, on average.", "An element's sites are numbered as they come in the structure.", "The remaining notes are on the crystal's structure and ground state.", "r²SCAN+U+rVV10 can choose the wrong magnetic order, or give one to a crystal that really has none."], "caution": "Some of these results are doubtful; see the notes after them.", "structure": {"cell": {"a": 6.641, "b": 3.736, "c": 6.511, "beta": 110.46}, "sites": [["Ag", "1a", 0, 0, 0], ["Ni", "1e", 0.5, 0.5, 0], ["Br", "2m", 0.2674, 0, 0.7612], ["Br", "2n", 0.2746, 0.5, 0.2478]], "relaxed_in": "r²SCAN+U+rVV10 (U = 2.4 eV on Ni)", "starting_structure": "a calculated one from the Alexandria database"}, "values": {"curie_temperature_K": null, "mean_field_temperature_K": null, "curie_weiss_temperature_K": 88, "model_keeps_the_order": false, "magnon_bandwidth_meV": null, "mean_spins_with_what_they_induce_μB": {"Ag": 0.92, "Ni": 2.07}, "chief_couplings": [{"pair": "Ag–Ag", "distance_Å": 3.74, "neighbours": 2, "J_meV": 5.59}, {"pair": "Ag–Ag", "distance_Å": 7.5, "neighbours": 2, "J_meV": 4.27}, {"pair": "Ag–Ag", "distance_Å": 7.5, "neighbours": 4, "J_meV": 0.95}, {"pair": "Ag–Ag", "distance_Å": 7.62, "neighbours": 4, "J_meV": 5.3}, {"pair": "Ni–Ni", "distance_Å": 3.74, "neighbours": 2, "J_meV": 5.29}, {"pair": "Ni–Ni", "distance_Å": 7.47, "neighbours": 2, "J_meV": -1.62}, {"pair": "Ag–Ni", "distance_Å": 3.81, "neighbours": 4, "J_meV": 5.11}, {"pair": "Ag–Ni", "distance_Å": 6.51, "neighbours": 4, "J_meV": 0.54}]}, "ground_state": {"method": "r²SCAN+U+rVV10", "program": "dft", "energy_above_hull_meV_per_atom": 35, "magnetic_order": "ferromagnetic", "kind_of_order_is_decided_in_this_method": false}, "notes_on_the_results": {"notes": ["An oxide or a halide without a gap is often a false metal, whose couplings can be far from the real crystal's.", "In this calculation it is a metal. The moments on Br1 (0.26 μB) and Br2 (0.31 μB) count as induced, and not as spins. Induced moments are by Hirshfeld's partitioning. Divalent silver is like divalent copper, for which KCuF₃ came out over four times too warm, and it has hardly been tested here.", "All of one atom's couplings add up to: Ag +63.5, Ni +20.9 meV. The model fades them out between 12 and 24 Å, and each sum is of the faded ones, though the chief couplings are given whole.", "Cooled in UppASD, the model ends in a spiral with a period of about 29 Å, 0.64 meV per spin below this order. That gain is 2.9% of the cooled state's energy. In that state the Ag–Ag pairs at 7.50 Å that are parallel in this order have a mean cosine of +0.26, and the Ni–Ni pairs at 7.50 Å that are parallel in this order have a mean cosine of +0.26.", "In a classical Monte Carlo (UppASD) the cooled state orders at 116 K, against 198 K in mean field. Since that state isn't the collinear order that was calculated, neither of its temperatures is given as a value. Couplings from small turns may not hold so far from the calculated order, so they suggest only that turning some spins would lower it. Pairs with the small moments of Ag carry 85% of the couplings. Such moments change their size as they turn, which the model leaves out, so the temperatures are rough.", "The response is on a k-mesh of 640 points, with a smearing of 0.1 eV.", "A metal's distant couplings converge slowly. In our test on 142 metals of up to 16 atoms, by the force theorem, a k-mesh 1.5 times as fine, with the couplings faded out by 36 Å, changed the mean-field temperature by a median 1%. It changed those stiffnesses and magnon speeds that we would give as values by a median 3%, and one in ten by over 14%, and it reversed the order's stability against small turns in 9 of the metals.", "The remaining notes are on the crystal's structure and ground state.", "The magnetic order is undecided, since the lowest states are too close to rank with confidence.", "The crystal comes out as a metal with its U, which suits insulators: a U favours moments, and an order of charges or orbitals that would open a gap can be missed."]}, "run_times": {"this_property": ["r²SCAN single point (6 atoms, 96 k-points, spin-polarised, light settings): 21 s on 4 vCPUs (Intel Xeon).", "r²SCAN single point with exchange couplings (6 atoms, 640 k-points, spin-polarised): 6.3 min on 8 vCPUs (Intel Xeon).", "UppASD, classical Heisenberg Monte Carlo temperature scan with the model's ground state (2 spins and 762 couplings per cell, supercells of some thousands of spins): 24 min on 2 vCPUs (AMD EPYC).", "Together these used 1.7 vCPU-hours."]}}